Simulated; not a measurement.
{"formula": "CeBr3Cl", "space_group": "Imma", "property": "spin–orbit splittings at the band edges", "method": {"name": "r²SCAN with spin–orbit coupling", "program": "dft", "known_error": "In our tests on 11 semiconductors with no atom heavier than tellurium, r²SCAN's split-off energies were typically 5% under the measured ones (in Carrier and Wei, arXiv:cond-mat/0403409), while its gaps are usually too narrow, and its spin splittings have had only one test against measurement (Sakano et al., arXiv:1205.3005)."}, "notes": ["The bands, and so the gap, were made self-consistent with spin–orbit coupling, with no atom moved.", "The crystal has an inversion, which with time reversal keeps every level twofold, so no band's spins are split."], "caution": "The crystal's structure or ground state is in some doubt; see the notes after the results.", "structure": {"cell": {"a": 8.549, "b": 9.187, "c": 8.528}, "sites": [["Ce", "4c", 0.25, 0.25, 0.25], ["Br", "4e", 0, 0.25, 0.0272], ["Br", "8g", 0.25, 0.5409, 0.25], ["Cl", "4e", 0, 0.25, 0.4481]], "relaxed_in": "r²SCAN+rVV10", "starting_structure": "a calculated one from the Alexandria database"}, "values": {"r²SCAN_gap_without_the_coupling_eV": 0.88, "r²SCAN_gap_with_the_coupling_eV": 0.74, "valence_top_at": "Γ", "conduction_bottom_at": "Γ", "valence_spin_splitting_meV": 0, "valence_spin_splitting_coefficient_α_eV_Å": 0, "conduction_spin_splitting_meV": 0, "conduction_spin_splitting_coefficient_α_eV_Å": 0}, "ground_state": {"method": "r²SCAN+rVV10", "program": "dft", "energy_above_hull_meV_per_atom": 78, "magnetic_order": "none"}, "notes_on_the_results": {"notes": ["Without the coupling, the conduction edge at Γ has three levels within 92 meV. With it, the second pair of levels there lies 142 meV higher than the first, and the third 233 meV higher. The closest fit to one threefold level has a split-off energy of 174 meV. That doesn't count as a value, since they may be unrelated f levels of Ce.", "Without the coupling, the valence edge isn't a threefold level that lies clear of the other bands, so it gets no split-off energy.", "The remaining notes are on the crystal's structure and ground state.", "At its size, the gap in r²SCAN+rVV10 is typically 20 to 40% too narrow, by our tests, and can be under half the real one."]}, "run_times": {"this_property": ["r²SCAN single point, 2 runs (10 atoms): 12 s (3×3×3 k-mesh) and 21 s (108 k-points) on 4 vCPUs (Intel Xeon).", "r²SCAN single point with band energies (10 atoms, 4×4×4 k-mesh, bands at 92 k-points): 6 s on 16 vCPUs (Intel Xeon).", "r²SCAN single point with band energies (10 atoms, 4×4×4 k-mesh, bands at 11 k-points): 10 s on 4 vCPUs (Intel Xeon).", "r²SCAN+SOC single point with band energies (10 atoms, 4×4×4 k-mesh, with a search for the band edges over many further k-points): 10 s on 16 vCPUs (Intel Xeon).", "Together these used 7.1 vCPU-minutes."]}}